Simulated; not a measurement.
{"formula": "Dy4Co3Ga16", "space_group": "P4/mmm", "property": "optical response and colour of a metal", "method": {"name": "r²SCAN", "program": "our DFT code", "known_error": "In our tests on 21 metals, its reflectance near 633 nm missed the measured one by 4 percentage points in the median, but by 19 to 28 in copper, TiN and AuAl₂, and in an earlier test by 38 in VN."}, "notes": ["The spectrum is that of independent particles, without local fields or spin–orbit coupling. The free electrons' damping isn't calculated, but taken as 0.1 eV. The transitions between bands are smeared by 0.1 eV, and their lifetimes, which would smooth peaks and dips, are left out.", "A reflectance is a flat surface's at normal incidence, and the colour is that of its mirror reflection in daylight. They and ε are means over polarisations. The film is free-standing and has that mean ε, and the sunlight is AM1.5G. The sphere is far smaller than the wavelength, and a value for a range is a mean over photon energy. The dip is the lowest clear local minimum from 390 to 750 nm, and its place is only rough.", "The 4f electrons of Dy are held in the core, so every transition from or to them is missing.", "The lowest plasmon is taken as the first energy at which ε₁ rises through zero with an ε₂ under 2, or under 5 if that zero is sharp. The strongest peak of energy loss can lie far higher. Over 8 eV ε₁ often grazes zero, so the plasmon can be many eV wide, and another zero could have counted. Its energy hasn't been tested against measurement.", "The remaining notes are on the crystal's structure and ground state.", "Dy is calculated as trivalent, with its 4f electrons held in the core, so their moment and levels are left out. Its PAW file is pslibrary's, regenerated with an added f projector that was set by agreement with VASP."], "structure": {"cell": {"a": 5.965, "c": 10.986}, "sites": [["Dy", "4i", 0, 0.5, 0.1952], ["Co", "1a", 0, 0, 0], ["Co", "2e", 0, 0.5, 0.5], ["Ga", "2g", 0, 0, 0.219], ["Ga", "2h", 0.5, 0.5, 0.1934], ["Ga", "4j", 0.2808, 0.2808, 0], ["Ga", "8r", 0.2494, 0.2494, 0.385]], "relaxed_in": "r²SCAN", "starting_structure": "a calculated one from the Materials Project"}, "values": {"unscreened_plasma_energy_of_free_electrons_eV": 2.76, "least_unscreened_plasma_energy_over_polarisations_eV": 1.57, "polarisation_of_plasmon_and_onset": "across c", "lowest_plasmon_eV": 14.86, "interband_onset_eV": null, "reflectance_percent": {"450 nm": 57, "550 nm": 57, "633 nm": 58, "650 nm": 58}, "permittivity_at_633_nm": {"ε1": 5.6, "ε2": 31}, "dip_in_reflectance": {"wavelength_nm": 570, "reflectance_percent": 57}, "interband_ε2": {"0.5 eV": 33, "0.75 eV": 31, "1 eV": 42, "1.25 eV": 37, "1.5 eV": 37, "2 eV": 30, "3 eV": 24, "5 eV": 8.7}, "colour_CIELAB": {"L*": 80, "a*": 0, "b*": 0, "C*": 0}, "sunlight_absorbed_by_an_opaque_piece_percent": 41, "daylight_through_a_10_nm_film_percent": 15, "width_of_hyperbolic_range_eV": 0.0, "absorption_of_a_small_sphere_in_water_um2_per_um3": {"400 to 700 nm": 9.5, "700 to 1350 nm": 3.3}, "mean_interband_ε2_from_800_to_2500_nm": 36}, "ground_state": {"method": "r²SCAN", "program": "our DFT code", "energy_above_hull_meV_per_atom": 0, "magnetic_order_without_4f_moments": "none"}, "notes_on_the_results": {"notes": ["The free electrons' plasma energy is 2.76 eV (3.2 across c and 1.6 along c). The plasmon is given for light polarised across c, where the crystal conducts best. That polarisation's ε₁ first rises through zero at 0.51 eV, but with an ε₂ of 37 that is too damped to count as a plasmon. The lowest zero that is sharp, or has little loss, is the plasmon at 14.86 eV.", "Up to 8 eV, the mean ε₂ of the transitions between bands has a local peak of 42 at 1.1 eV. For light polarised across c, the ε₂ of the transitions between bands is already over 1 at 0.3 eV, the lowest energy that is looked at, so no onset is given. A clear window, in which it stays under 1 just above the plasmon, is looked for only where the plasmon lies under 5 eV.", "At 633 nm, depending on the polarisation, it reflects 56% across c and 61% along c, a contrast of 5 points.", "The absorption of a small sphere of it in water has no strong, clear peak between 0.5 and 5 eV, but rises to 60 μm² per μm³ by 5 eV. The sphere's plasmon needs ε₁ near −3.5 and a small ε₂.", "From 2.28 eV to 2.91 eV, ε₁ is negative for one polarisation and positive for another, and that is the widest of several such stretches. But to count as hyperbolic it has to be larger in size than ε₂ in both, and no such range is 0.05 eV wide. Within that stretch it comes nearest at 2.64 eV, where ε is 1.6 + 24i across c and −2.8 + 28i along c."]}, "run_times": {"this_property": ["Our DFT code, r²SCAN single point with independent-particle optics (23 atoms, 150 k-points, 75-point k-mesh for the optics, 304 bands, k·p interpolation between the k-points): 3.9 min on 4 vCPUs (AMD EPYC)."]}}